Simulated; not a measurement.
{"material": "amorphous In₃₅Sn₃₃Zn₃₂ oxide", "family": "amorphous oxide semiconductors", "design": {"base": "In", "second": "Zn", "second_percent": 32, "third": "Sn", "third_percent": 33, "fourth": null, "fourth_percent": 0}, "nominal_atomic_percent": {"In": 13.97, "O": 60.08, "Sn": 13.17, "Zn": 12.77}, "method": "The learned potential PET-MAD-S 1.6 cooled 6 melts of about 100 atoms (starting temperature 3500 to 4100 K) at 77 to 89 K/ps, with its pressure corrected to DFT's, to 45% of their starting temperature, and then to 300 K in a few ps. r²SCAN+rVV10 then relaxed each glass's atoms and volume at 0 K. Springs kept the hot anions from pairing. So fast a quench leaves more disorder than a real glass has, and the composition may really crystallise or unmix. VASP then calculated the cells in r²SCAN+rVV10 at one k-point, without spin. A cell counts as relaxed if no force is over 0.15 eV/Å. A learned potential proposes how the ions follow a strain or a field, and directions in which it slides are pinned. That can leave one cell's modulus a fifth too high. The moduli are Voigt's averages, an upper bound. Neighbours are counted within 1.32 times the cation's usual distance to its three nearest anions, and their means are over the cations. The mean bond length averages each kind of bond's median. The formation energy is from the elements' crystals and molecules, whose runs had their own cutoff and k-meshes, with no correction. The electrons' responses are plain r²SCAN's. ε∞ is from our DFT code, by perturbation theory on a 3×3×3 mesh, with the cells as VASP had relaxed them. The ions' part of κ is VASP's, with Born charges from a finite field at one k-point. The spectrum is VASP's, of independent electrons on a 3×3×3 mesh, with the empty bands raised by HSE06's shift. Tauc's line is fitted where α is 30,000 to 200,000 per cm, and no gap is given where it ends well below the cells' lowest transitions. The index is at 633 nm, from our DFT code's ε∞, with that spectrum's dispersion.", "check_against_measurements": {"summary": "Against measurements on dense films and bulk glasses of oxides and oxynitrides, this method's mean error, and its root-mean-square error in a change, were: density 1% low and 5% (45 cases); Young's modulus 18% low and 21% (29 cases); index 1% high and 3% (34 cases); dielectric constant κ 3% low and 37% (76 cases); Tauc gap 13% low and 23% (31 cases, and 1 with no value). Over amorphous materials of all sorts, they were 1% high and 2% for 50 bond lengths, and 1% high and 13% for 53 coordination numbers. No formation energy or thermal conductivity was compared. Those cases had ε∞ from VASP's finite field at one k-point, so the index and κ with our DFT code's ε∞ haven't been compared with measurements.", "properties": {"density": {"bar": "met", "least_change_taken_as_resolved": "12%"}, "Young's modulus": {"bar": "missed, with an error in a change of 21% (23% among films), against a bar of 11% and 64% for predicting no change", "least_change_taken_as_resolved": "26%"}, "refractive index": {"bar": "missed, with an error in a change of 4.1% among films, against a bar of 3.5% and 19% for predicting no change", "least_change_taken_as_resolved": "7%"}, "dielectric constant κ": {"bar": "missed, with an error in a change of 37% (45% among films), against a bar of 15% and 90% for predicting no change", "least_change_taken_as_resolved": "57%"}, "mean bond length": {"bar": "missed, with an error in a change of 2.7% among films, against a bar of 2% and 22% for predicting no change", "least_change_taken_as_resolved": "4%"}, "mean coordination number": {"bar": "missed, with an error in a change of 13% (15% among films), against a bar of 10% and 69% for predicting no change", "least_change_taken_as_resolved": "17%"}}}, "density_g_per_cm3": {"mean": 6.463, "standard_error": 0.052, "cells": 6}, "youngs_modulus_gpa": {"mean": 110.777, "standard_error": 2.923, "cells": 6}, "refractive_index": {"mean": 2.162, "standard_error": 0.009, "cells": 4}, "static_dielectric_constant": {"mean": 15.194, "standard_error": 1.003, "cells": 4}, "mean_coordination": {"mean": 5.279, "standard_error": 0.05, "cells": 6}, "mean_bond_length_angstrom": {"mean": 2.077, "standard_error": 0.004, "cells": 6}, "formation_energy_ev_per_atom": {"mean": -1.714, "standard_error": 0.006, "cells": 6}, "reuss_lower_bound_on_youngs_modulus_gpa": 103.274, "neighbours": {"In": {"O": {"number": 5.583, "median_distance_angstrom": 2.155}}, "O": {"In": {"number": 1.299, "median_distance_angstrom": 2.155}, "Sn": {"number": 1.263, "median_distance_angstrom": 2.062}, "Zn": {"number": 0.947, "median_distance_angstrom": 1.992}}, "Sn": {"O": {"number": 5.772, "median_distance_angstrom": 2.062}}, "Zn": {"O": {"number": 4.442, "median_distance_angstrom": 1.992}}}, "notes_on_the_results": {"remarks": ["HSE06's highest filled and lowest empty levels at Γ, which may be a defect's, lie 2.10, 2.15, 1.78, 2.01 eV apart in the cells. It puts the six levels on each side of the gap 1.15 eV further apart, on average, than r²SCAN does.", "No Tauc gap is given, since the fitted line ends below the cells' lowest transitions.", "The cells' own indices are 2.152, 2.177, 2.176, 2.142, and those cells' mean density is 6.430 g/cm³.", "These cells' mean spectrum absorbs at the index's wavelength (α is about 2,000 cm⁻¹), so that figure is the real part."]}, "run_times": ["r²SCAN response to a field in our DFT code, 4 runs (98 to 100 atoms): 28 to 35 s each on one H100."]}